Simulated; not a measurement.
{"formula": "ErVO4", "space_group": "I4_1/amd", "property": "the elastic constants, and the bulk, shear and Young's moduli", "method": {"name": "small strains, starting from the crystal as relaxed in r²SCAN+rVV10", "program": "our DFT code", "run_in": "r²SCAN+rVV10", "as_run": ["Our DFT code strained the relaxed crystal, in r²SCAN+rVV10."], "in_general": "The cell is strained slightly along each independent direction, its atoms are relaxed, and the elastic constants are read from the stresses, in the ground state's own method and magnetic order. The moduli are Hill's means for a dense polycrystal at 0 K. They say how a perfect crystal gives at first, and nothing of when it yields or breaks. Our DFT code, VASP or ABINIT gives the forces and stresses, and our own scripts fit the constants to them. Outside our DFT code they also relax the atoms, and they correct VASP's stress for its cutoff.", "caveats": ["Our PAW files hold the 4f electrons of Er in the core, as those of a trivalent ion, so its 4f moments and levels are left out unless a method treats that shell by name."]}, "notes": ["Our DFT code strained the relaxed crystal, in r²SCAN+rVV10."], "caution": "Some of these results are doubtful; see the notes after them.", "structure": {"origin_choice": 2, "cell": {"a": 7.035, "c": 6.221}, "sites": [["Er", "4a", 0, 0.75, 0.125], ["V", "4b", 0, 0.25, 0.375], ["O", "16h", 0, 0.0642, 0.1994]], "relaxed_in": "r²SCAN+rVV10", "starting_structure": "a measured one from the Crystallography Open Database"}, "values": {"bulk_modulus_in_GPa": 156, "shear_modulus_in_GPa": 58, "Young's_modulus_in_GPa": 155}, "notes_on_the_results": {"notes": ["Elastic constants in GPa (atoms relaxed under strains of about 1%, x along a and y in the plane of a and b): C₁₁ = 286, C₁₂ = 58.0, C₁₃ = 95.7, C₃₃ = 343, C₄₄ = 51.8, C₆₆ = 20.0.", "A polycrystal, by Hill's mean: bulk modulus 156 GPa, shear modulus 57.9 GPa, Young's modulus 155 GPa, Poisson's ratio 0.33. The crystal is so anisotropic that the mean is only a rough guide, since Reuss's and Voigt's bounds put the shear modulus between 46.8 and 69.1 GPa."]}, "run_times": {"this_calculation": ["Our DFT code, r²SCAN+rVV10 relaxation in a fixed cell for the elastic constants, 4 runs (12 atoms, 5×5×5 k-mesh): from 7 s to 9 s (both of those: 5 steps) on 16 vCPUs (AMD EPYC), summing to 30 s."]}}